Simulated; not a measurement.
{"formula": "CdZnSeS", "space_group": "R3m", "property": "large polarons", "method": {"name": "r²SCAN, by Fröhlich's model and Feynman's solution of it, from the band masses, the Born charges and the vibrations at Γ", "program": "dft", "known_error": "In our tests on six simple semiconductors and halides, the electrons' coupling lay within 20% of the value that follows from measurements in five (listed by Devreese, arXiv:cond-mat/0004497) and was half of it in CuCl (whose measured phonon we took from memory), and holes, edges of d or f bands and compounds of Pb, Bi or Po weren't tested."}, "notes": ["Spin–orbit coupling is left out. Where an edge is made of the levels of Se, other than s levels, it can change that carrier's mass severalfold, and the other values change with the mass.", "Masses are in electron masses, at the polar phonons' energy from each band edge, and α is the Fröhlich coupling. The model leaves out short-range forces, which can trap a carrier whatever its α.", "The remaining notes are on the crystal's structure and ground state.", "The gap in r²SCAN is typically 20 to 30% too narrow, by our tests."], "caution": "Some of these results are doubtful; see the notes after them.", "structure": {"cell": {"a": 4.045, "c": 20.293}, "sites": [["Cd", "3a", 0, 0, 0], ["Zn", "3a", 0, 0, 0.4908], ["Se", "3a", 0, 0, 0.6111], ["S", "3a", 0, 0, 0.1246]], "relaxed_in": "r²SCAN", "starting_structure": "a calculated one from the Alexandria database"}, "values": {"electron_frohlich_coupling": 0.483, "electron_polaron_binding_meV": 16, "electron_polaron_mass_m_e": 0.15, "hole_frohlich_coupling": 1.07, "hole_polaron_binding_meV": 35, "hole_polaron_mass_m_e": 0.9, "mean_longitudinal_polar_phonon_meV": 32}, "ground_state": {"method": "r²SCAN", "program": "dft", "energy_above_hull_meV_per_atom": 86, "magnetic_order": "none"}, "notes_on_the_results": {"notes": ["ε∞ is 6.12 and ε₀ is 9.95, and 1/ε∞ − 1/ε₀, as a mean over directions, is 0.0628. The longitudinal polar modes that screen most lie between 30 and 37 meV.", "Electrons, at Γ: the conductivity mass is 0.14, and α uses ⟨√m⟩² = 0.14. Summed over the polar modes, α is 0.48, and with a mean phonon of 32 meV the length √(ħ/2mω) is 28.9 Å. The polaron is bound by 15.8 meV, and its mass is 0.15.", "Holes, at Γ: the conductivity mass is 0.72, and α uses ⟨√m⟩² = 0.71, over 2 bands. Summed over the polar modes, α is 1.07, and with a mean phonon of 33 meV the length √(ħ/2mω) is 12.8 Å. The polaron is bound by 35.4 meV, and its mass is 0.90. With the band's anisotropy, the coupling is taken to add to the polaron's mass as α = 1.23 would in a round band. By direction and band, the masses run from about 0.13 to 4.5 or more, so one mass stands for them only roughly.", "With so narrow a calculated gap, ε∞ and a light band's mass can be far off, and the polarons' values with them."]}, "run_times": {"this_property": ["r²SCAN DFPT Γ-point phonons, permittivity and Born charges with their ground state (4 atoms, 256 k-points, 864-point k-mesh for the density and further k-points of its own for the field's response): 25 s on 16 vCPUs (AMD EPYC).", "r²SCAN single point with band energies (4 atoms, 108 k-points, bands at 56 k-points): 8 s on 4 vCPUs (AMD EPYC).", "Together these used 7.2 vCPU-minutes."]}}